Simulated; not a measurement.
{"formula": "Ba2PbB6O12", "space_group": "R-3", "property": "band gap", "method": {"name": "HSE06, without phonons or spin–orbit coupling, but for the values that name the coupling", "program": "dft", "known_error": "In our tests on 56 compounds of Tl, Pb or Bi, HSE06 without spin–orbit coupling missed the measured gap by 0.5 eV on average, and was usually too wide."}, "notes": ["The change that spin–orbit coupling makes to the gap is from HSE06 made self-consistent with it.", "In our tests on 16 gaps under 4 eV, HSE06 with the coupling was 0.2 eV narrower than measured on average, and it can be 1 eV narrower in an ionic crystal.", "Coordinates of k are in the reciprocal axes of the conventional cell."], "structure": {"cell": {"a": 7.23, "c": 18.66}, "sites": [["Ba", "6c", 0, 0, 0.2033], ["Pb", "3a", 0, 0, 0], ["B", "18f", 0.0394, 0.2134, 0.5801], ["O", "18f", 0.0059, 0.2631, 0.9077], ["O", "18f", 0.0377, 0.2069, 0.4174]], "relaxed_in": "r²SCAN", "starting_structure": "a calculated one from the Materials Cloud three-dimensional crystals database, as copied in the data set Massive Atomic Diversity"}, "values": {"band_gap_eV": 5.36, "gap_type": "indirect", "valence_top_at": "zone-boundary point k = (0, 0, 1.5)", "conduction_bottom_at": "zone-boundary point k = (0.5, 0, 0.5)", "least_direct_gap_eV": 5.55, "least_direct_gap_at": "zone-boundary point k = (0.5, 0, 0.5)", "band_gap_with_spin_orbit_eV": 4.96, "least_direct_gap_with_spin_orbit_eV": 5.15}, "ground_state": {"method": "r²SCAN", "program": "dft", "energy_above_hull_meV_per_atom": 10, "band_gap_eV": 4.54, "band_gap_with_spin_orbit_eV": 4.15, "magnetic_order": "none"}, "run_times": {"this_property": ["HSE06 single point with band energies, 2 runs (21 atoms): 15 s (16 k-points, bands at 2 k-points) and 16 s (25 k-points, bands at 3 k-points) on 16 vCPUs (AMD EPYC).", "HSE06+SOC single point with band energies (21 atoms, 16 k-points, bands at 2 k-points): 96 s on 16 vCPUs (AMD EPYC).", "Together these used 34 vCPU-minutes."]}}